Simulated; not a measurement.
{"formula": "CaN2Br2", "space_group": "C2/m", "property": "refractive index and optical absorption", "method": {"name": "r²SCAN+rVV10 by independent particles, moved to HSE06's gap, without excitons, local fields, phonons or spin–orbit coupling", "program": "dft", "known_error": "In our tests on 54 crystals with direct gaps over 1.2 eV, it missed the refractive index measured below the gap by 3% on average, while Abbe numbers were about a quarter too high, and absorption near the edge was often only half the measured."}, "notes": ["Local fields would lower the index and the absorption most for light polarised perpendicular to its layers. In our tests on four layered semiconductors, that index less the one within the layers was 0.2 to 0.6 too high, so a large birefringence may be half the real one, and a small one many times too small or of the wrong sign.", "The onsets rest on HSE06's gap, which is too narrow in such halides, and leave out excitons, which lower a real edge and so take back part of that error. In our tests on five, that gap lay from 1.5 eV under the measured edge of absorption to 0.3 above it.", "Coordinates of k are in the reciprocal axes of the conventional cell.", "The remaining notes are on the crystal's structure and ground state.", "The gap in r²SCAN+rVV10 is typically 20 to 30% too narrow, by our tests."], "caution": "Some of these results are doubtful; see the notes after them.", "values": {"refractive_index_at_long_wavelengths": 1.63, "electronic_permittivity": 2.64, "refractive_index_at_589_nm": 1.65, "refractive_index_at_589_nm_by_polarisation": {"at 31° from c": 1.61, "along b": 1.64, "at 21° from a": 1.69}, "birefringence_at_long_wavelengths": 0.079, "birefringence_at_589_nm": 0.082, "abbe_number": 39, "onset_of_direct_absorption_at_1_per_μm_eV": 6.62, "onset_above_band_gap_eV": 0.32, "onset_of_direct_absorption_at_10_per_μm_eV": 6.72, "direct_absorption_at_589_nm_per_μm": 0, "efficiency_of_an_ideal_solar_cell_0.5_μm_thick_by_direct_absorption_percent": 0.0}, "structure": {"cell": {"a": 7.282, "b": 4.215, "c": 9.461, "beta": 99.42}, "sites": [["Ca", "2a", 0, 0, 0], ["N", "4i", 0.0582, 0, 0.47], ["Br", "4i", 0.3691, 0, 0.1679]], "relaxed_in": "r²SCAN+rVV10", "starting_structure": "a calculated one from the Alexandria database"}, "ground_state": {"method": "r²SCAN+rVV10", "program": "dft", "energy_above_hull_meV_per_atom": 9, "magnetic_order": "none"}, "notes_on_the_results": {"notes": ["Every transition is moved up by 0.84 eV, which makes the least direct gap 6.62 eV, as in HSE06. The band gap in HSE06 is 6.30 eV, and without phonons nothing is absorbed between the two.", "The transition across r²SCAN+rVV10's least direct gap, at a point near k = (0.31, 0.31, 0.18), is weak: its Kane energy 2|p|²/m is 0.24 eV, as a mean over polarisations. The first transition at that point whose mean Kane energy is 1 eV or more lies 0.23 eV higher.", "The polarisations' onsets lie close together: their spread, from where one reaches 1 per μm to where all do, is 0.01 eV.", "Up to 14 eV, the mean ε₂, smoothed by 0.1 eV, has 5 peaks, of which the lowest in energy and the most prominent are 3.0 at 7.2 eV, 3.9 at 8.8 eV, 3.4 at 10.8 eV and 3.3 at 13.5 eV.", "Spin–orbit coupling, which is left out, narrows the least direct gap by 0.18 eV, and may move the onsets by as much."]}, "run_times": {"this_property": ["HSE06 single point with band energies (5 atoms, 36 k-points, bands at 8 k-points): 4 s on 16 vCPUs (AMD EPYC).", "r²SCAN+rVV10 single point with independent-particle optics (5 atoms, 128 k-points, 32-point k-mesh for the optics, 51 bands, k·p interpolation between the k-points): 64 s on 4 vCPUs (Intel Xeon).", "r²SCAN+rVV10 single point with independent-particle optics (5 atoms, 128 k-points, 1 k-point for the optics, 22 empty bands): 19 s on 4 vCPUs (Intel Xeon).", "Together these used 6.6 vCPU-minutes."]}}